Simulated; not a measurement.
{"property": "how strain changes a point defect's energies", "host": "B2 RuAl", "formula": "RuAl", "defect": "Ga on a site of Al", "symbol": "Ga_Al", "method": "Plane-wave PAW DFT, in a supercell of 128 sites with 6×6×6 k-points, Methfessel–Paxton smearing of 0.2 eV and the defect's own symmetry, at 0 K and without vibrations, dispersion or spin–orbit coupling. It started on that site and was rattled and relaxed, and no other site was searched. PBEsol relaxed the atoms to 0.005 eV/Å without strain, and to 0.01 at each strain of the series. r²SCAN and RPBE each moved the atoms again, without strain. Each method has its own lattice and elastic constants, and its cutoff's middle is 390 eV in PBEsol, 450 eV in r²SCAN and 390 eV in RPBE. Each relaxed cell was searched for lower electronic states of that symmetry. A strained one starts from the unstrained structure and magnetic order, so another form may come lower under strain. Dipoles come from the stress less the perfect supercell's, averaged over the defect's own symmetry.", "known_error": "On about 4×4×4 k-points the main method (PBEsol, or RPBE in Fe, Co and Ni) missed 63 measured volumes of solutes and vacancies in elemental metals by just over 25% of their mean size on average, with every clear sign right, which narrowly fails a mark that was set beforehand. It was worst in iron and for both vacancies that were checked, whose contractions came out about twice the measured ones. No compound was checked. The series' departures from straight lines depend on the k-mesh, and are unsure.", "definitions": "Strain and stress are positive in tension. The conventional cell's a lies along x and its b in the plane of x and y, and tensors are listed as xx, yy, zz, yz, xz and xy. The elastic dipole is minus the formation energy's slope in the strain, with the atoms' chemical potentials fixed. The relaxation volume is that energy's slope in the pressure, where 1 Å³ is 6.24 meV/GPa. It's the crystal's change of volume at a fixed number of sites. An atom's listed neighbours are only its nearest, and may leave out bonds that are over about a tenth longer. Under biaxial strain the crystal is a film on the named plane with a free face, and under uniaxial stress a bar along the named direction with free sides, both by linear elasticity.", "notes": [], "host_crystal": {"space_group": "Pm-3m", "a_b_c_Å": {"PBEsol": [2.976, 2.976, 2.976], "r²SCAN": [2.983, 2.983, 2.983], "RPBE": [3.021, 3.021, 3.021]}, "volume_per_atom_Å3": {"PBEsol": 13.18, "r²SCAN": 13.27, "RPBE": 13.79}, "bulk_modulus_GPa": {"PBEsol": 219, "r²SCAN": 221, "RPBE": 194}, "elastic_constants_in_PBEsol_GPa": {"C11": 337, "C12": 160, "C44": 136}}, "structure_in_PBEsol": {"point_group_within_0.04_Å": "m-3m", "in_words": "One Ga has 8 Ru at 2.57 Å, and lies on a site of Al, which in the perfect crystal has 8 neighbours at a mean 2.58 Å.", "nearest_atoms_Å": ["Ga 0.00 0.00 0.00", "Ru -1.48 -1.48 -1.48", "Ru -1.48 -1.48 1.48", "Ru 1.48 -1.48 -1.48", "Ru 1.48 -1.48 1.48", "Ru -1.48 1.48 -1.48", "Ru 1.48 1.48 -1.48", "Ru -1.48 1.48 1.48", "Ru 1.48 1.48 1.48"]}, "Bader_charges_and_volumes_in_PBEsol": "Ga +0.42 e and 10.9 Å³; the perfect host's Al +1.95 e and 5.3 Å³; the perfect host's Ru -1.95 e and 21.1 Å³", "elastic_dipole_eV": {"PBEsol": [0.4, 0.4, 0.4, 0.0, 0.0, 0.0], "r²SCAN": [0.5, 0.5, 0.5, 0.0, 0.0, 0.0], "RPBE": [0.8, 0.8, 0.8, 0.0, 0.0, 0.0]}, "relaxation_volume_Å3": {"PBEsol": 0.3, "r²SCAN": 0.3, "RPBE": 0.6}, "slopes_of_the_formation_energy": {"meV_per_%_of_biaxial_strain": {"(0 0 1)": {"PBEsol": -4, "r²SCAN": -5, "RPBE": -8}}, "meV_per_%_of_strain_under_uniaxial_stress": {"[1 0 0]": {"PBEsol": -1, "r²SCAN": -2, "RPBE": -3}}}, "agreement_of_the_methods": "Each of the defect's volumes and slopes has 3 methods. Of the 1 that aren't close to zero, they agree on every sign, and their range is a median 48% of the largest size.", "series_in_PBEsol": {"hydrostatic_pressure": {"volume_change_%": [-1.5, 0.0, 1.5], "pressure_GPa": [3.41, 0.0, -3.17], "defect": {"change_in_formation_energy_meV": [6, 0, -6], "mean_distance_from_Ga_to_its_8_nearest_Ru_Å": [2.556, 2.569, 2.582]}}, "biaxial_strain_on_(0 0 1)": {"strain_%": [-2.0, -1.0, 0.0, 1.0, 2.0], "stress_GPa": [-7.35, -3.56, 0.0, 3.35, 6.53], "volume_change_per_unit_strain": 1.05, "defect": {"change_in_formation_energy_meV": [9, 4, 0, -4, -8], "mean_distance_from_Ga_to_its_8_nearest_Ru_Å": [2.553, 2.56, 2.569, 2.578, 2.587]}}, "uniaxial_stress_along_[1 0 0]": {"strain_%": [-1.0, 0.0, 1.0], "stress_GPa": [-2.4, 0.0, 2.28], "volume_change_per_unit_strain": 0.36, "defect": {"change_in_formation_energy_meV": [2, 0, -1], "mean_distance_from_Ga_to_its_8_nearest_Ru_Å": [2.566, 2.569, 2.572]}}}, "run_times": ["PBEsol relaxation, in the DFT code (128 atoms): 25 s on 32 vCPUs (AMD EPYC).", "PBEsol relaxation and search for lower states of the perfect supercell, in the DFT code (128 atoms): 69 s on 32 vCPUs (AMD EPYC).", "PBEsol relaxation and search for lower states, in the DFT code (128 atoms): 444 s on 32 vCPUs (Intel Xeon).", "PBEsol relaxations and searches for lower states under strain of the perfect supercell, in the DFT code, 3 runs (128 atoms): 167 to 805 s each on 32 vCPUs (AMD EPYC).", "PBEsol relaxations and searches for lower states under strain, in the DFT code, 3 runs (128 atoms): 642 to 1,812 s each on 32 vCPUs (Intel Xeon).", "r²SCAN relaxation and search for lower states of the perfect supercell, in the DFT code (128 atoms): 114 s on 32 vCPUs (AMD EPYC).", "r²SCAN relaxation and search for lower states, in the DFT code (128 atoms): 358 s on 32 vCPUs (AMD EPYC).", "RPBE relaxation and search for lower states of the perfect supercell, in the DFT code (128 atoms): 80 s on 32 vCPUs (AMD EPYC).", "RPBE relaxation and search for lower states, in the DFT code (128 atoms): 414 s on 32 vCPUs (Intel Xeon)."]}